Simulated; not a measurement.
{"formula": "V5Co", "space_group": "Cmmm", "property": "orbital make-up of the electronic states", "method": {"name": "r²SCAN, with Löwdin's projections of the states", "program": "our DFT code", "known_error": "In our tests on 61 crystals, our DFT code and VASP agreed within 0.05 eV on a centre and 1 point on a share nine times in ten, but another choice of orbitals often changes a share by 10 to 60% of itself, and typically moves a centre by 0.1 eV, or by 0.3 for an early metal's d and 0.7 for a metal's p."}, "notes": ["Our DFT code projects the states on free atoms' orbitals, made orthogonal by Löwdin's method, and our own script averages over energy, so counts and shares are approximate.", "A shell's centre is the mean energy of the middle 80% of its filled states, over all its element's atoms, and its marks are the means around their 10% and 90% points. Its count includes its share of the bonds, so a formally empty shell has one too.", "Energies are from the Fermi level, and states are counted down to −12 eV, or −17 for V 3d. A shell may have gaps between its marks, so its centre is a mean and needn't be a level. Weight in a distant band can pull a mark far out, and the centre too.", "Densities of states are of both spins, and are converged to about 5%, except beside narrow peaks and in dips. Those at the Fermi level are averaged over about 0.1 eV, so beside a steep edge they take in its tail.", "The rest of the states lies in shells that aren't named, such as most elements' outer s, or in no orbital, as between the atoms. Most metals' empty p shells aren't projected on, so their neighbours' counts and shares take in part of that weight.", "The remaining notes are on the crystal's structure and ground state.", "r²SCAN puts the magnetic metals Cr, Fe and Co too low in energy beside many of their compounds, so one that has been made can seem unstable, most of all where that element is among its competing phases.", "r²SCAN can give a metal moments that are too large, or that the real one lacks, and can choose the wrong order."], "caution": "The crystal's structure or ground state is in some doubt; see the notes after the results.", "structure": {"cell": {"a": 4.219, "b": 12.23, "c": 2.949}, "sites": [["V", "2a", 0, 0, 0], ["V", "4i", 0, 0.3349, 0], ["V", "4j", 0, 0.1651, 0.5], ["Co", "2c", 0.5, 0, 0.5]], "relaxed_in": "r²SCAN", "starting_structure": "a calculated one from the Alexandria database"}, "values": {"filled_shells": {"V 3d": {"electrons_per_atom": 4.0, "centre_eV": -1.56, "lower_mark_eV": -3.3, "upper_mark_eV": -0.3}, "Co 3d": {"electrons_per_atom": 7.8, "centre_eV": -2.56, "lower_mark_eV": -3.8, "upper_mark_eV": -1.1}}, "states_at_the_fermi_level_per_eV_per_atom": 0.94, "mean_states_per_eV_per_atom_in_ranges_from_the_fermi_level": {"−1.5 to 0 eV": 1.45, "−0.3 to 0 eV": 1.09, "0 to 0.3 eV": 0.89, "0 to 1.5 eV": 0.99}, "shares_at_the_fermi_level_percent": {"V 3d": 79, "Co 3d": 8, "the rest": 14}, "states_at_the_fermi_level_per_eV_per_atom_of_its_element": {"V 3d": 0.88, "Co 3d": 0.43}}, "ground_state": {"method": "r²SCAN", "program": "our DFT code", "energy_above_hull_meV_per_atom": 30, "magnetic_order": "ferrimagnetic"}, "notes_on_the_results": {"notes": ["Within 1.5 eV of the Fermi level the density of states, per eV and atom and averaged over about 0.1 eV, is highest (1.78) at −0.55 eV. Within 1.5 eV of the Fermi level it is lowest (0.65) at +0.75 eV.", "The remaining notes are on the crystal's structure and ground state.", "Another structure of this formula, one from Alexandria in space group Cmmm too but with its atoms arranged differently, lies 8 meV per atom below the crystal."]}, "run_times": {"this_property": ["Our DFT code, r²SCAN single point with density of states (6 atoms, 972 k-points, 6,358-point k-mesh for the density of states, spin-polarised): 51 s on 16 vCPUs (AMD EPYC)."]}}